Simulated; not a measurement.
{"formula": "CsNb6S8", "space_group": "P-3", "property": "optical response and colour of a metal", "method": {"name": "r²SCAN", "program": "dft", "known_error": "In our tests on 21 metals, its reflectance near 633 nm missed the measured one by 4 percentage points in the median, but by 19 to 28 in copper, TiN and AuAl₂, and in an earlier test by 38 in VN."}, "notes": ["The spectrum is that of independent particles, without local fields or spin–orbit coupling. The free electrons' damping isn't calculated, but taken as 0.1 eV. The transitions between bands are smeared by 0.1 eV, and their lifetimes, which would smooth peaks and dips, are left out.", "A reflectance is a flat surface's at normal incidence, and the colour is that of its mirror reflection in daylight. They and ε are means over polarisations. The film is free-standing and has that mean ε, and the sunlight is AM1.5G. The sphere is far smaller than the wavelength, and a value for a range is a mean over photon energy. The dip is the lowest clear local minimum from 390 to 750 nm, and its place is only rough.", "The lowest plasmon is taken as the first energy at which ε₁ rises through zero with an ε₂ under 2, or under 5 if that zero is sharp. The strongest peak of energy loss can lie far higher."], "caution": "Some of these results are doubtful; see the notes after them.", "values": {"unscreened_plasma_energy_of_free_electrons_eV": 2.19, "least_unscreened_plasma_energy_over_polarisations_eV": 0.51, "polarisation_of_plasmon_and_onset": "along c", "lowest_plasmon_eV": 0.89, "interband_onset_eV": 0.31, "width_of_clear_window_above_plasmon_eV": 0.0, "reflectance_percent": {"450 nm": 41, "550 nm": 43, "633 nm": 40, "650 nm": 41}, "permittivity_at_633_nm": {"ε1": 10, "ε2": 11}, "dip_in_reflectance": {"wavelength_nm": 610, "reflectance_percent": 40}, "interband_ε2": {"0.5 eV": 1.6, "0.75 eV": 1.4, "1 eV": 1.2, "1.25 eV": 8.2, "1.5 eV": 17, "2 eV": 10, "3 eV": 9.7, "5 eV": 9.9}, "colour_CIELAB": {"L*": 71, "a*": -5, "b*": 1, "C*": 5}, "sunlight_absorbed_by_an_opaque_piece_percent": 58, "daylight_through_a_10_nm_film_percent": 30, "width_of_hyperbolic_range_eV": 0.48, "absorption_of_a_small_sphere_in_water_um2_per_um3": {"400 to 700 nm": 13, "700 to 1350 nm": 3.1}, "mean_interband_ε2_from_800_to_2500_nm": 5.7}, "structure": {"cell": {"a": 9.819, "c": 3.396}, "sites": [["Cs", "1a", 0, 0, 0], ["Nb", "6g", 0.1084, 0.4857, 0.2489], ["S", "2d", "1/3", "2/3", 0.7493], ["S", "6g", 0.0606, 0.7088, 0.2534]], "relaxed_in": "r²SCAN", "starting_structure": "a calculated one from the Materials Project"}, "ground_state": {"method": "r²SCAN", "program": "dft", "energy_above_hull_meV_per_atom": 0, "magnetic_order": "none"}, "notes_on_the_results": {"notes": ["The free electrons' plasma energy is 2.19 eV (0.5 across c and 3.7 along c). The plasmon is given for light polarised along c, where the crystal conducts best. With the transitions between bands, the lowest plasmon lies at 0.89 eV, where that polarisation's ε₁ rises through zero and ε₂, with the free electrons' part, is 3.8. With such a loss a zero counts only if its width is under a fifth of its energy, and this one's width is 0.17 eV, which depends on the assumed damping. By axis, the lowest plasmons are: none under 8 eV across c and 0.89 eV along c.", "Up to 8 eV, the mean ε₂ of the transitions between bands has local peaks of 17 at 1.5 eV, 16 at 2.4 eV, 8.7 at 3.9 eV and 9.8 at 6.4 eV. For light polarised along c, the ε₂ of the transitions between bands first reaches 1 at 0.31 eV. It is over 1 at the plasmon, so no clear window, in which it would stay under 1, opens there.", "At 633 nm, depending on the polarisation, it reflects 39% across c and 42% along c, a contrast of 2 points by the unrounded values.", "Between 0.5 and 5 eV, a small sphere of it in water absorbs with its most prominent peak at 3.16 eV, where its cross-section for each volume is 25 μm² per μm³ and ε is 1.8 + 8.3i for the polarisation that absorbs most. The sphere's plasmon needs ε₁ near −3.5 and a small ε₂.", "From 0.3 eV, the lowest energy that is looked at, to 0.78 eV the crystal is hyperbolic: ε₁ is negative for one polarisation and positive for another, and in both larger in size than ε₂. The loss matters least at 0.41 eV, where ε is 13 + 1.7i across c and −60 + 21i along c. Its upper end is set by the negative ε₁, and just beyond it ε is −4.7 + 4.9i along c.", "Its free electrons move almost only along one direction. Such a metal often opens a gap by a Peierls distortion, which needs a larger cell or less symmetry than the relaxation allows."]}, "run_times": {"this_property": ["r²SCAN single point with independent-particle optics (15 atoms, 325 k-points, 182 bands, k·p interpolation between the k-points): 63 s on 16 vCPUs (Intel Xeon)."]}}